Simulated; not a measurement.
{"what": "The least recoil energy that knocks S₂O₄ off a surface, as in sputtering and in the ion step of plasma atomic layer etching", "surface": "a monolayer of MoS₂, then modified (added O: 16 in the cell, or 11.5 per nm²)", "kick": "It's given to the group S₂O₄, led by its S, along the outward normal. All its atoms get the same velocity, whereas a real collision usually hits one. Of a recoil of the S alone, only 25% would be the motion of the group as a whole, so its threshold could be quite different.", "series": "Other records change the material, its ending, the modifier, its coverage, the kicked atoms or the angle.", "method": "Born–Oppenheimer molecular dynamics in plane-wave PAW DFT, with r²SCAN in VASP, a cutoff of 400 eV and no dipole correction. It has Γ alone, Gaussian smearing of 0.08 eV, whose free energy it follows, and the PAW files Mo, O and S.", "search": "The kicked atoms are given one common velocity, and the rest start still, at 0 K. Velocity Verlet moves them on VASP's forces, with no thermostat and a time step that keeps each move under about 0.1 Å. As bonds stretch, the electrons are solved again from spin-polarised starts, and a lower state is taken. A trial near the threshold then goes back to about where that state became the lower. The energy that it still gains is added to the outward motion of the kicked atoms and their ligands. A trial ends once the leading atom has turned back, or has come clear, with whatever it carries, by 2.5 Å more than the covalent radii's sum and at least 4 Å, or by 0.8 Å less once it's over the whole slab and pulled by under 0.2 eV/Å. One that does neither in 1.6 ps or 700 steps, or that nears the slab's next image, counts as not leaving. One that is clear counts as leaving if it has energy to spare. That is its kinetic energy along the normal, less the binding that remains and the numerical drift of the total energy, of which a hot molecule, or one with atoms that weren't kicked, is charged only its rise's share. The binding comes from the slab and the fragment calculated apart, each neutral and as it stands. Kicks are tried until one that takes it off and one that doesn't lie within 6%. That assumes that a stronger kick never does less, which can fail where the atom runs into others or can take them with it. Where that seemed likely, a weaker kick was tried too.", "limits": "This is one site and one direction, and counts only the first flight. What leaves is taken to be neutral, and the electrons stay in their lowest state that was found. Their total spin is free to change, which a real flight may be too quick for, and would then cost more. There are no vibrations, which would spread the threshold, and no spin–orbit coupling, which would lower it for a heavy open-shell atom. It isn't the ion energy at which sputtering begins, since an ion passes on only part of its energy, and that has to be turned outwards.", "check_against_measurements": "Three thresholds in r²SCAN were checked against electron-beam damage. A threshold's largest part is the energy to free an atom, which was checked by 24 elements' cohesive energies, without zero-point or spin–orbit terms. In r²SCAN those are a mean of 0.36 eV (6%) off, and the differences between elements 0.51 eV (25%), of which 94% have the right sign. The three thresholds meet the marks that were set beforehand, and those differences miss theirs, of 20%. Neither check has a surface of this sort, so it's unchecked.", "slab": "Mo₁₆O₁₆S₃₂, over 140 Å². The sheet has the bulk crystal's lattice, and hangs free. The modified layer is the lowest, in r²SCAN+rVV10 in our DFT code, of those that learned potentials proposed after 32,330 trial structures. A plasma leaves a layer that is less ordered, and often thicker. Its lattice is r²SCAN+rVV10's, from our DFT code. Its free atoms were relaxed in r²SCAN in VASP, to a largest force of 0.04 eV/Å.", "threshold_in_r²SCAN": {"eV": 5.07, "between_eV": [4.857, 5.124], "found": "where the spare energy vanishes, by interpolation", "the_S_leaves_just_above_it_as": "SO₃", "note": "After a kick of 4.857 eV, SO₃ comes clear, but too slowly along the normal to get away. It then still has 0.5 eV of sideways motion, and wasn't followed further, so it might bounce off, and a kick under this threshold remove it in the end."}, "doubts": ["Some of these results are doubtful; see the notes after them."], "the_kicked_atoms": {"about": "In r²SCAN, before the kick. Bonds are judged by distance, up to 1.25 times the covalent radii's sum, but none is counted between a compound's cations, and only one for an H on a non-metal. Bader's charges scatter by about 0.1 e between like atoms.", "kicked_mass_Da": 128.1, "depth_of_the_S_under_the_highest_atom_Å": 1.36, "bonds_to_the_rest_Å": {"S–O": [1.52]}, "bonds_within_the_group_Å": {"S–O": [1.41, 1.42, 1.45, 1.65, 1.66]}, "Bader_charges_e": {"the_kicked_S": 3.88, "the_whole_group": 0.74, "mean_of_the_atoms_that_hold_it": {"O": -1.28}}, "the_slab's_gap_on_these_k_points_eV": 0.12, "the_slab's_moment_μB": 1.72}, "frozen_removal_energy": {"about": "The energy to take the kicked atoms far away with every atom frozen, theirs and the slab's, as single points on the r²SCAN structure. The slab and the free atoms are each neutral, and each the lowest that a few starting spins led to. The other methods start from r²SCAN's electronic states, and only rVV10 has long-range dispersion. Nothing relaxes, so it's more than a desorption energy.", "eV": {"r²SCAN": 3.94, "r²SCAN+rVV10": 4.32, "PBEsol": 4.16, "RPBE": 3.1, "HSE06": 3.91}, "the_methods": "agree that it costs energy", "spread_eV": 1.22, "spread_%_of_r²SCAN's": 31.0, "moments_in_r²SCAN_μB": {"free S₂O₄": 0, "the slab that is left": 0.0}}, "trials_in_r²SCAN": [{"kick_eV": 3.493, "outcome": "the S turned back", "after_fs": 557, "steps_calculated": 187, "highest_rise_of_the_group's_centre_Å": 4.87, "drift_of_the_total_energy_%_of_the_kick": 9.5}, {"kick_eV": 4.128, "outcome": "the S turned back", "after_fs": 557, "steps_calculated": 187, "highest_rise_of_the_group's_centre_Å": 5.06, "drift_of_the_total_energy_%_of_the_kick": 11.5}, {"kick_eV": 4.51, "outcome": "the S turned back", "after_fs": 512, "steps_calculated": 174, "highest_rise_of_the_group's_centre_Å": 4.86, "drift_of_the_total_energy_%_of_the_kick": 6.9}, {"kick_eV": 4.857, "outcome": "SO₃ comes clear, but would fall back", "kicked_atoms_that_tore_off_the_S": ["O₂S"], "others_that_flew_clear_and_were_taken_out": ["SO₂, with 2.06 eV along the normal"], "after_fs": 499, "steps_calculated": 172, "highest_rise_of_the_group's_centre_Å": 4.57, "binding_that_remains_eV": 0.1, "spare_eV": -0.17, "gained_by_changes_of_spin_state_eV": 0.01, "drift_of_the_total_energy_%_of_the_kick": 9.4}, {"kick_eV": 5.124, "outcome": "SO₃ leaves", "kicked_atoms_that_tore_off_the_S": ["O₂S"], "others_that_flew_clear_and_were_taken_out": ["SO₂, with 2.24 eV along the normal"], "after_fs": 384, "steps_calculated": 135, "highest_rise_of_the_group's_centre_Å": 4.45, "spare_eV": 0.04, "drift_of_the_total_energy_%_of_the_kick": 5.4}, {"kick_eV": 5.822, "outcome": "S₂O₅ leaves, and is so stretched that it may come apart", "after_fs": 231, "steps_calculated": 83, "kinetic_energy_along_the_normal_eV": 2.82, "binding_that_remains_eV": 0.04, "spare_eV": 2.66, "drift_of_the_total_energy_%_of_the_kick": 3.2}], "the_slowest_flight_that_left": {"about": "In r²SCAN, after the kick of 5.124 eV. The rise, the kinetic energy and the pull are along the normal, for the centre of mass of the kicked atoms with any ligands that hung on them, less any that have broken away. Their moment is that within the PAW spheres, which hold only part of it.", "columns": ["fs", "rise_Å", "kinetic_energy_eV", "the_cell's_potential_energy_eV", "pull_back_eV_per_Å", "moment_μB"], "rows": [[20.04, 0.53, 4.03, 0.47, 2.56, 0.58], [41.04, 1.03, 3.65, 0.63, 0.18, 0.43], [62.04, 1.51, 3.32, 0.95, 0.22, 0.4], [86.04, 2.03, 2.66, 1.26, 2.71, 0.33], [112.85, 2.53, 2.3, 1.25, 0.54, 0.27], [141.72, 3.05, 2.2, 1.3, 0.93, 0.13], [170.86, 3.55, 2.02, 1.21, -0.66, 0.0], [198.4, 4.02, 1.96, 1.14, -0.59, 0.0]], "as_SO₃_comes_clear": {"angle_from_the_normal_deg": 59, "kinetic_energy_of_its_sideways_motion_eV": 0.56, "kinetic_energy_of_its_rotation_and_vibration_eV": 0.29, "kinetic_energy_of_the_slab_eV": 0.83, "largest_move_of_an_atom_of_the_slab_Å": 1.5}}, "tests_of_the_method": {"The frozen removal energy in r²SCAN on a shifted 2×2 mesh": {"eV": 3.94, "difference_eV": 0.0, "difference_%": -0.1}}, "structure": {"about": "In Å, with atoms counted from 0.", "cell": [[12.693, 0.0, 0.0], [-6.346, 10.992, 0.0], [0.0, 0.0, 22.1]], "symbols": ["S", "S", "S", "S", "S", "S", "S", "S", "S", "S", "S", "S", "S", "S", "S", "S", "Mo", "Mo", "Mo", "Mo", "Mo", "Mo", "Mo", "Mo", "Mo", "Mo", "Mo", "Mo", "Mo", "Mo", "Mo", "Mo", "S", "S", "S", "S", "S", "S", "S", "S", "S", "S", "S", "S", "S", "S", "S", "S", "O", "O", "O", "O", "O", "O", "O", "O", "O", "O", "O", "O", "O", "O", "O", "O"], "positions": [[1.565, 0.897, 1.93], [0.018, 3.726, 1.989], [-1.776, 6.291, 1.707], [-3.11, 9.162, 1.966], [4.772, 0.874, 1.979], [3.162, 3.666, 1.962], [1.503, 6.432, 2.12], [-0.018, 9.002, 2.252], [7.931, 0.825, 2.04], [6.334, 3.628, 1.93], [4.732, 6.43, 1.972], [3.109, 9.141, 2.061], [11.096, 0.893, 1.973], [9.501, 3.598, 1.943], [7.882, 6.41, 1.907], [6.33, 9.167, 1.822], [-0.002, 1.842, 3.514], [-1.67, 4.665, 3.45], [-3.146, 7.231, 3.423], [-4.805, 10.029, 3.455], [3.15, 1.805, 3.487], [1.666, 4.625, 3.559], [-1.28, 6.451, 7.814], [-1.54, 10.106, 3.591], [6.344, 1.831, 3.538], [4.781, 4.567, 3.51], [3.192, 7.285, 3.59], [1.566, 10.07, 3.672], [9.526, 1.801, 3.545], [7.907, 4.566, 3.476], [6.346, 7.401, 3.452], [4.815, 10.033, 3.502], [1.559, 0.857, 5.053], [-0.031, 3.761, 5.042], [-4.348, 6.905, 8.863], [-3.197, 9.092, 5.022], [4.712, 0.975, 5.073], [3.219, 3.601, 5.059], [1.972, 6.372, 6.683], [-0.107, 9.397, 6.666], [7.941, 0.96, 5.141], [6.361, 3.676, 5.082], [4.853, 6.425, 5.077], [3.256, 9.137, 5.13], [11.149, 0.881, 5.084], [9.513, 3.694, 5.043], [7.936, 6.444, 5.0], [6.684, 8.747, 7.498], [-1.806, 6.301, 4.539], [-0.039, 9.433, 5.03], [1.197, 9.016, 7.094], [1.864, 6.267, 4.862], [-1.858, 4.873, 7.517], [-6.323, 9.152, 4.563], [6.463, 10.176, 7.569], [-5.212, 6.018, 8.164], [-4.025, 6.71, 10.221], [2.63, 5.186, 7.158], [-0.773, 6.446, 9.428], [-0.614, 10.637, 7.14], [-3.13, 7.256, 8.022], [7.606, 8.384, 8.825], [0.467, 6.173, 6.888], [-1.118, 8.314, 6.865]], "held_atoms": [], "kicked_atoms": [34, 47, 54, 61, 55, 56], "direction_of_the_kick": [0, 0, 1], "moves_of_over_0.2_Å_by_the_end_of_the_trial_at_5.124_eV": {"S 0": [-0.13, -0.11, 0.17], "S 2": [-0.17, -0.06, 0.12], "S 3": [-0.14, -0.08, 0.19], "S 4": [-0.17, -0.09, 0.23], "S 5": [-0.13, -0.18, 0.12], "S 7": [-0.13, -0.1, 0.33], "S 8": [-0.21, -0.13, 0.25], "S 9": [-0.16, -0.14, 0.14], "S 11": [-0.19, -0.01, 0.21], "S 12": [-0.16, -0.07, 0.12], "S 13": [-0.2, -0.11, 0.08], "S 15": [-0.16, -0.08, 0.12], "Mo 18": [-0.17, -0.08, 0.2], "Mo 19": [-0.17, -0.1, 0.16], "Mo 20": [-0.18, -0.1, 0.22], "Mo 22": [0.34, 0.63, 0.16], "Mo 23": [-0.18, -0.07, 0.22], "Mo 24": [-0.18, -0.08, 0.22], "Mo 25": [-0.17, -0.11, 0.11], "Mo 27": [-0.12, -0.08, 0.3], "Mo 28": [-0.16, -0.06, 0.13], "Mo 29": [-0.16, -0.09, 0.11], "Mo 30": [-0.14, -0.11, 0.1], "Mo 31": [-0.14, -0.06, 0.14], "S 32": [-0.22, -0.09, 0.17], "S 34": [3.63, 0.58, 4.31], "S 35": [-0.2, -0.1, 0.19], "S 36": [-0.2, -0.07, 0.23], "S 37": [-0.19, -0.05, 0.13], "S 39": [-0.14, 0.2, 0.29], "S 40": [-0.11, 0.0, 0.19], "S 41": [-0.17, -0.04, 0.14], "S 43": [-0.05, -0.08, 0.2], "S 46": [-0.18, -0.11, 0.14], "S 47": [1.24, 0.67, 8.11], "O 48": [-0.16, -0.08, 0.11], "O 49": [-0.18, -0.05, 0.39], "O 50": [-0.5, -0.37, 0.45], "O 52": [-0.55, 1.37, 0.23], "O 53": [-0.17, -0.11, 0.13], "O 54": [0.28, -1.38, 8.62], "O 55": [4.48, 0.18, 5.61], "O 56": [4.51, 1.5, 2.88], "O 57": [0.09, 0.25, -0.05], "O 58": [0.05, 0.64, 0.24], "O 59": [0.54, 0.31, 0.19], "O 60": [1.27, 0.74, 4.5], "O 61": [0.56, 0.87, 5.37], "O 63": [-0.46, 0.66, 0.54]}}, "notes_on_the_results": {"doubts": ["A kick of 4.857 eV already tears O₂S off the S, which stays. So the kick that the S needs doesn't show how strongly it's held."]}, "run_times": ["r²SCAN relaxation in VASP, 2 runs (64 atoms): 1,356 to 3,691 s each on 16 vCPUs (Intel Xeon).", "single point in VASP (r²SCAN), 7 runs (57 to 64 atoms): 150 to 746 s each on 16 vCPUs (AMD EPYC, Intel Xeon).", "single points of a free atom or molecule in VASP, in several spin states (r²SCAN), 4 runs (4 to 7 atoms): 51 to 104 s each on 16 vCPUs (AMD EPYC, Intel Xeon).", "a leg of a r²SCAN trajectory in VASP, 28 runs (64 atoms): 883 to 4,729 s each on 16 vCPUs (AMD EPYC, Intel Xeon).", "single points in VASP (r²SCAN, r²SCAN+rVV10, PBEsol, RPBE), 2 runs (58 to 64 atoms): 519 to 611 s each on 16 vCPUs (Intel Xeon).", "single points of a free atom or molecule in VASP, in several spin states (r²SCAN, r²SCAN+rVV10, PBEsol, RPBE) (6 atoms): 165 s on 16 vCPUs (AMD EPYC).", "r²SCAN single point in VASP, with Bader's charges by critic2 (64 atoms): 455 s on 16 vCPUs (Intel Xeon).", "single points in VASP (r²SCAN, HSE06), 2 runs (58 to 64 atoms): 1,117 to 1,651 s each on 16 vCPUs (AMD EPYC, Intel Xeon).", "single points of a free atom or molecule in VASP, in several spin states (r²SCAN, HSE06) (6 atoms): 202 s on 16 vCPUs (AMD EPYC)."]}